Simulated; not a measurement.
{"formula": "Sc4RhPd3", "space_group": "P4/mmm", "property": "phonon-limited electrical resistivity", "method": {"name": "Harmonic phonons and their coupling to the electrons by linear response in r²SCAN, without spin–orbit coupling, and then the Boltzmann equation, whose result our own script scales to the converged plasma energy", "program": "dft", "known_error": "In our tests it gave 0.35 to 1.6 times the measured resistivities of 37 compounds, and typically 0.85 times."}, "notes": ["The mesh of phonons stands for a supercell 13 Å wide. The electrons' smearing of 0.4 eV, with which the phonons were calculated, can hide a weak charge-density wave. For the sums over the Fermi surface, the phonons and their coupling were interpolated onto a much denser mesh.", "The resistivity that is given without an axis is the inverse of the conductivity's mean over directions, the mean free path is a mean too, and the plasma energy a root mean square.", "In our tests on 20 superconductors, λ in r²SCAN was typically 1.5 times the value inferred from experiment."], "structure": {"cell": {"a": 3.255, "c": 13.243}, "sites": [["Sc", "2g", 0, 0, 0.1206], ["Sc", "2g", 0, 0, 0.3735], ["Rh", "1c", 0.5, 0.5, 0], ["Pd", "1d", 0.5, 0.5, 0.5], ["Pd", "2h", 0.5, 0.5, 0.2476]], "relaxed_in": "r²SCAN", "starting_structure": "a calculated one from the Alexandria database"}, "values": {"resistivity_300K_microohm_cm": 11, "resistivity_by_axis_300K_microohm_cm": {"a": 11, "c": 12}, "resistivity_rise_300K_percent_per_K": 0.35, "resistivity_77K_microohm_cm": 2.3, "resistivity_of_8nm_wire_along_best_of_three_axes_300K_microohm_cm": 16, "current_weighted_mean_free_path_300K_nm": 8.8, "drude_lifetime_300K_fs": 12, "electronic_thermal_conductivity_by_wiedemann_franz_300K_W_per_m_K": 64, "plasma_energy_eV": 5.9, "plasma_energy_by_axis_eV": {"a": 5.8, "c": 5.9}, "root_mean_square_fermi_speed_1e6_m_per_s": 0.62, "states_of_both_spins_at_fermi_level_per_eV_per_atom": 0.61, "electron_phonon_coupling_lambda": 0.35, "transport_electron_phonon_coupling": 0.41, "phonon_energy_below_which_half_of_the_transport_coupling_lies_meV": 9.6, "phonon_energy_below_which_half_of_the_resistivity_at_77K_lies_meV": 9.1}, "ground_state": {"method": "r²SCAN", "program": "dft", "energy_above_hull_meV_per_atom": 4, "magnetic_order": "none"}, "notes_on_the_results": {"notes": ["In μΩ cm, the resistivity is 1207 times the transport coupling, λ_tr, over the square of the plasma energy in eV, times 0.98 for how fully 300 K excites the phonons, and times 0.83 for the rest: the current favours the states that scatter least, and the bands change within kT of the Fermi level. The rise with temperature and the value at 77 K are by Ziman's formula, which at 77 K lay 10 to 80% above the full Boltzmann equation in our tests.", "The wire is a square one along a, the best of three directions at right angles, whose walls scatter every electron diffusely. Wires in other directions may differ: in our two tests on cubic metals, they gave up to 7% more in NiAl, and about twice as much in ReO₃.", "The mean free path isn't scaled to the converged plasma energy, and its convergence with the mesh for the Fermi surface wasn't checked. With an eighth of the points on the mesh for the Fermi surface, the resistivity comes out within 1%, and changes by up to 3% along single directions, and the wire's differs by 1%. The density of states on the mesh for the Fermi surface is 7% above the converged one, so λ is probably about as much too high. The figure that is given for the states at the Fermi level is the converged one, and not the mesh's. There were 2 runs, in which the phonons' mesh, the k-points and the Fermi surface's mesh stood for supercells of the following widths. At 13, 39 and 104 Å, the Fermi surface wasn't well resolved, and λ was 0.35. The run at 13, 39 and 156 Å gave this result. The phonons' own mesh wasn't refined. At q = (0, 0, 0.5), q = (0.5, 0, 0.5) and q = (0.5, 0.5, 0.5) in the reciprocal axes of the cell that is given, where a distortion would double the primitive cell, the phonons are merely interpolated, so an instability there could be missed."]}, "run_times": {"this_property": ["r²SCAN single point, 2 runs (8 atoms): 8 s (64 k-points) and 19 s (676 k-points) on 4 vCPUs (Intel Xeon).", "r²SCAN relaxation (8 atoms, 256 k-points, 3 steps): 19 s on 4 vCPUs (Intel Xeon).", "r²SCAN DFPT electron–phonon coupling with its ground state, Boltzmann resistivity and Eliashberg equations, 2 runs (8 atoms, 432 k-points, 16-point q-mesh): 20 min (8,192-point fine k- and q-mesh) and 22 min (27,648-point fine k- and q-mesh) on 60 vCPUs (Intel Xeon).", "Together these used 42 vCPU-hours."]}}